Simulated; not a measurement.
{"formula": "Sr3LaNi2O8", "space_group": "Amm2", "property": "Bader charges", "method": {"name": "r²SCAN+U (U = 2.4 eV on Ni), with Bader's analysis of the density", "program": "our DFT code", "known_error": "In our tests on over 100 crystals, our DFT code's and VASP's mean charges of an element differed by 0.01 e in the median, and by about 0.3 e at most, in perchlorates, where our DFT code's match a calculation with all the electrons."}, "notes": ["Sites are numbered by element in the order of the structure's list, and are given only where an element's atoms differ by 0.05 e or more.", "A Bader charge is not an oxidation state: in a salt it's usually smaller, and in an alloy it also counts how the atoms share the space.", "Our own script averages the atoms' charges, and gives any maximum of the density on a bond between two like atoms of a non-metal or metalloid to those atoms.", "Electrons between the atoms, as in an electride, count as an atom's unless the density has a maximum there.", "The remaining notes are on the crystal's structure and ground state.", "r²SCAN+U can choose the wrong magnetic order, or give one to a crystal that really has none."], "caution": "The crystal's structure or ground state is in some doubt; see the notes after the results.", "values": {"mean_charges_e": {"Sr": 1.59, "La": 2.11, "Ni": 1.47, "O": -1.23}, "charges_of_unlike_sites_e": {"O1": -1.26, "O2": -1.29, "O3": -1.26, "O4": -1.3, "O5": -1.18}, "mean_basin_volumes_Å3": {"Sr": 15.7, "La": 18.1, "Ni": 7.0, "O": 12.6}}, "structure": {"cell": {"a": 5.41, "b": 5.415, "c": 12.275}, "sites": [["Sr", "2a", 0, 0, 0], ["Sr", "2a", 0, 0, 0.2802], ["Sr", "2b", 0.5, 0, 0.4964], ["La", "2b", 0.5, 0, 0.7773], ["Ni", "2a", 0, 0, 0.6367], ["Ni", "2b", 0.5, 0, 0.1359], ["O", "2a", 0, 0, 0.4815], ["O", "2a", 0, 0, 0.797], ["O", "2b", 0.5, 0, 0.2946], ["O", "2b", 0.5, 0, 0.9748], ["O", "8f", 0.2544, 0.2455, 0.6414]], "relaxed_in": "r²SCAN+U (U = 2.4 eV on Ni)", "starting_structure": "a calculated one from the Materials Project"}, "ground_state": {"method": "r²SCAN+U", "program": "our DFT code", "energy_above_hull_meV_per_atom": 0, "magnetic_order": "ferromagnetic", "kind_of_order_is_decided_in_this_method": false}, "notes_on_the_results": {"notes": ["The remaining notes are on the crystal's structure and ground state.", "The magnetic order is undecided, since the lowest states are too close to rank with confidence.", "The crystal comes out as a metal with its U, which suits insulators: a U favours moments, and an order of charges or orbitals that would open a gap can be missed."]}, "run_times": {"this_property": ["Our DFT code, r²SCAN+U single point with Bader charges (14 atoms, 504 k-points, spin-polarised): 72 s on 16 vCPUs (AMD EPYC)."]}}